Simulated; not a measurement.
{"material": "Ni(001) on AlF₃(11−20) (rhombohedral trifluoride structure)", "family": "metal films on oxides and halides", "design": {"metal": "Ni(001)", "substrate": "AlF3(11-20)"}, "interface": "Ni(001) on AlF₃(11−20) (rhombohedral trifluoride structure)", "metal_structure": "fcc", "model": "A clean film on a clean face, at 0 K. It is strained to a common cell with at least six of its atoms to a layer, and never to a smaller one or a multiple of that, even where the two lattices match, so it usually meets the face at many different sites. The work of adhesion is the work to part them, or twice the metal's surface energy if that is less. The contact angle follows from it by the Young–Dupré equation.", "method": "r²SCAN+rVV10 with PAW at 450 eV, in the DFT code. The learned potential PET-MAD searched for the face's reconstruction and the film's placing, and DFT relaxed the lowest that it found, with the ceramic's lower half held and the film's outer layers rigid. There is no dipole correction. Each material's crystal and surface energy, and an insulator's band edges, were calculated once beforehand, and aren't among this design's timed runs.", "check_against_measurements": {"summary": "The work of adhesion was compared with published wetting, mostly read at second hand (Harding 1970, Ogino 1973, Li 1992, Gladkikh 2015, and others). Nearly all is of liquid drops, whose works were divided by 0.78, the median ratio of the liquids' measured tensions to the calculated surface energies. On 46 pairs, changes were 0.73 J/m² off, against 0.84 for predicting none, but changes of substrate alone were no better than predicting none, and Fe, Co and Ni on silica came out about 1 J/m² too low. So the least change is supported only for a change of metal. A single contact angle, fitted to all pairs, does better, at 0.60. Pairs that reacted in the laboratory were left out, though some are allowed here, such as Ti on MgO. The angle was not scored, and the height and the barrier are unchecked. Three pairs that were found later, on Y₂O₃ and BaTiO₃, were missed by 0.4 to 0.6 J/m², and leave those figures nearly as they are. Only 16 of the listed crystals were compared, so the rest are unchecked, as are films of Sb, Bi and compounds.", "properties": {"work of adhesion": {"bar": "missed, with an error in a change of 0.73 J/m² where at most 0.45 was allowed, and 73% of signs right where 80% were needed", "least_change_taken_as_resolved": "0.8 J/m²"}}, "failed": {"a work of adhesion's change between two substrates": "an error in a change of 0.68 J/m², against a bar of 0.45 and 0.60 for predicting no change"}}, "warnings": ["The pair was screened for reactions by a potential with no spin, which can miss this metal's."], "work_of_adhesion_J_per_m2": 0.5, "work_to_part_J_per_m2": 0.5, "work_to_part_before_sides_relax_J_per_m2": 0.87, "work_to_part_by_PET_MAD_J_per_m2": 0.26, "given_back_as_sides_relax_J_per_m2": {"film": 0.06, "ceramic": 0.3}, "contact_angle_degrees": 146, "metal_surface_energy_J_per_m2": 2.91, "ceramic_surface_energy_mean_of_both_faces_J_per_m2": 1.27, "first_layer_above_highest_ceramic_atom_angstrom": 2.09, "first_layer_to_nearest_ceramic_atom": {"Ni–F": {"least_angstrom": 2.01, "mean_angstrom": 2.71, "film_atoms": 6, "film_atoms_near_the_least": 2, "near_means_within_angstrom": 0.35}, "Ni–Al": {"least_angstrom": 3.21, "mean_angstrom": 3.4, "film_atoms": 6, "film_atoms_near_the_least": 4, "near_means_within_angstrom": 0.35}}, "in_the_top_angstrom_of_a_cell_of_the_bare_face": "3 F", "area_angstrom2": 34.6, "film_principal_strains": [0.029, -0.0664], "angle_as_laid_between_film_shortest_in_plane_bond_and_face_shortest_repeat_degrees": 0.0, "k_mesh": [5, 4, 1], "electron_barrier_with_HSE06_edges_eV": 3.0, "ceramic_HSE06_gap_on_its_mesh_eV": 10.71, "barrier_range_over_the_middle_atoms_eV": 0.26, "barrier_definition": "The bulk's HSE06 conduction edge, lined up on the electrostatic potential at the slab's middle atoms, less the slab's r²SCAN+rVV10 Fermi level. The range is the span of those atoms' line-ups. That span is between single sites of a thin, relaxed slab, and isn't the mean's error. In 173 test designs the innermost atoms alone moved the mean by at most about 0.25 eV.", "bulk_HSE06_and_r2SCAN_edges_seconds_on_16_CPUs": 45, "crystals": ["AlF₃ is indexed in R-3c, with a = 4.802 Å, c = 12.491 Å, as DFT relaxed it. It started from the Crystallography Open Database's entry 1000467, which PET-MAD relaxed first."], "structure_relaxed_by_PET_MAD": {"cell_angstrom": [[0.284, 4.994, 0.0], [-6.934, 0.0, 0.0], [0.0, 0.0, 27.827]], "elements": ["F", "F", "F", "Al", "Al", "F", "F", "F", "F", "F", "F", "Al", "Al", "F", "F", "F", "F", "F", "F", "Al", "Al", "F", "F", "F", "F", "F", "F", "Al", "Al", "F", "F", "F", "Ni", "Ni", "Ni", "Ni", "Ni", "Ni", "Ni", "Ni", "Ni", "Ni", "Ni", "Ni", "Ni", "Ni", "Ni", "Ni", "Ni", "Ni", "Ni", "Ni", "Ni", "Ni", "Ni", "Ni"], "positions_angstrom": [[-3.936, 0.872, 5.5], [-6.182, 4.122, 5.5], [-1.734, 0.0, 6.392], [-6.637, 4.937, 6.85], [-3.481, 0.057, 6.85], [-4.917, 4.994, 7.476], [-0.208, 1.531, 7.646], [-2.976, 3.464, 7.646], [-0.15, 3.963, 8.249], [-3.035, 1.031, 8.248], [-5.059, 2.497, 8.707], [-3.332, 2.525, 9.167], [-6.786, 2.47, 9.167], [-1.592, 2.497, 9.636], [-6.526, 0.996, 10.129], [-3.591, 3.998, 10.129], [-3.723, 1.538, 10.658], [-6.395, 3.456, 10.656], [-1.448, 4.997, 11.129], [-6.641, 4.958, 11.564], [-3.473, 0.035, 11.563], [-5.198, -0.002, 12.067], [-0.282, 1.483, 12.484], [-2.889, 3.51, 12.483], [-0.067, 3.985, 13.114], [-3.114, 1.006, 13.113], [-5.051, 2.504, 13.597], [-3.293, 2.598, 13.925], [-6.808, 2.395, 13.926], [-1.585, 2.489, 14.444], [-3.576, 3.925, 14.967], [-6.514, 1.064, 14.962], [-5.986, 5.978, 16.962], [-3.695, 6.472, 17.078], [-8.343, 6.225, 17.125], [-5.827, 8.509, 17.084], [-3.535, 9.004, 16.96], [-8.118, 8.723, 17.126], [-7.066, 7.392, 18.802], [-4.762, 7.483, 18.855], [-2.459, 7.566, 18.804], [-7.209, 4.918, 18.807], [-4.905, 4.986, 18.804], [-2.602, 5.047, 18.809], [-5.989, 6.232, 20.594], [-3.678, 6.232, 20.594], [-8.301, 6.232, 20.594], [-5.848, 8.729, 20.594], [-3.536, 8.729, 20.594], [-8.159, 8.729, 20.594], [-7.074, 7.481, 22.327], [-4.763, 7.481, 22.327], [-2.452, 7.481, 22.327], [-7.216, 4.984, 22.327], [-4.905, 4.984, 22.327], [-2.594, 4.984, 22.327]]}, "structure_relaxed_by_DFT": {"cell_angstrom": [[0.284, 4.994, 0.0], [-6.934, 0.0, 0.0], [0.0, 0.0, 27.827]], "elements": ["F", "F", "F", "Al", "Al", "F", "F", "F", "F", "F", "F", "Al", "Al", "F", "F", "F", "F", "F", "F", "Al", "Al", "F", "F", "F", "F", "F", "F", "Al", "Al", "F", "F", "F", "Ni", "Ni", "Ni", "Ni", "Ni", "Ni", "Ni", "Ni", "Ni", "Ni", "Ni", "Ni", "Ni", "Ni", "Ni", "Ni", "Ni", "Ni", "Ni", "Ni", "Ni", "Ni", "Ni", "Ni"], "positions_angstrom": [[-3.936, 0.872, 5.5], [-6.182, 4.122, 5.5], [-1.734, 0.0, 6.392], [-6.637, 4.937, 6.85], [-3.481, 0.057, 6.85], [-4.917, 4.994, 7.476], [-0.208, 1.531, 7.646], [-2.976, 3.464, 7.646], [-0.15, 3.963, 8.249], [-3.035, 1.031, 8.248], [-5.059, 2.497, 8.707], [-3.332, 2.525, 9.167], [-6.786, 2.47, 9.167], [-1.592, 2.497, 9.636], [-6.526, 0.996, 10.129], [-3.591, 3.998, 10.129], [-3.717, 1.512, 10.626], [-6.398, 3.48, 10.626], [-1.448, 4.992, 11.131], [-6.645, 4.965, 11.596], [-3.468, 0.026, 11.596], [-5.198, -0.001, 12.051], [-0.265, 1.502, 12.477], [-2.916, 3.487, 12.474], [-0.064, 3.968, 13.082], [-3.112, 1.023, 13.081], [-5.057, 2.493, 13.599], [-3.311, 2.59, 13.965], [-6.802, 2.401, 13.966], [-1.589, 2.499, 14.42], [-3.565, 4.053, 14.836], [-6.551, 0.948, 14.851], [-5.977, 6.038, 16.834], [-3.691, 6.471, 16.967], [-8.331, 6.233, 17.035], [-5.828, 8.514, 16.977], [-3.542, 8.95, 16.822], [-8.126, 8.732, 17.035], [-7.068, 7.406, 18.712], [-4.764, 7.479, 18.754], [-2.459, 7.564, 18.709], [-7.207, 4.93, 18.687], [-4.904, 4.984, 18.712], [-2.602, 5.047, 18.685], [-5.989, 6.235, 20.513], [-3.677, 6.235, 20.513], [-8.3, 6.235, 20.513], [-5.847, 8.732, 20.513], [-3.536, 8.732, 20.513], [-8.158, 8.732, 20.513], [-7.073, 7.483, 22.247], [-4.762, 7.483, 22.247], [-2.451, 7.483, 22.247], [-7.215, 4.986, 22.247], [-4.904, 4.986, 22.247], [-2.593, 4.986, 22.247]]}, "run_times": ["search of a film's placings with PET-MAD (56 atoms): 74 s on 16 vCPUs (AMD EPYC).", "r²SCAN+rVV10 relaxation of a slab, 5 runs (24 to 56 atoms): 87 to 460 s each on 16 vCPUs (AMD EPYC, Intel Xeon).", "r²SCAN+rVV10 levels of a slab (56 atoms): 99 s on 16 vCPUs (AMD EPYC)."]}